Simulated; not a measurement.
{"formula": "Li3V5O8", "space_group": "C2/m", "property": "orbital make-up of the electronic states", "method": {"name": "r²SCAN+U (U = 1 eV on V), with Löwdin's projections of the states", "program": "our DFT code", "known_error": "In our tests on eleven compounds of Cr to Ni, VASP's U, which acts on other orbitals than our DFT code's, gave the d states 1 to 9 points more of the valence edge, in one made the lowest empty state another band's, and moved the d states' centre up by up to 0.4 eV and the anion's p down by up to 0.6 in the five where those were compared, while another choice of orbitals often changes a share by 10 to 60% of itself."}, "notes": ["Our DFT code projects the states on free atoms' orbitals, made orthogonal by Löwdin's method, and our own script averages over energy, so counts and shares are approximate.", "A shell's centre is the mean energy of the middle 80% of its filled states, over all its element's atoms, and its marks are the means around their 10% and 90% points. Its count includes its share of the bonds, so a formally empty shell has one too.", "What a shell has below the lowest energy that is counted, as in the 2s bands of N, O and F, is left out, so its count can be short.", "Energies are from the valence-band top, and states are counted down to −12 eV. A shell may have gaps between its marks, so its centre is a mean and needn't be a level. Weight in a distant band can pull a mark far out, and the centre too.", "The U lowers the filled states of the shell that it acts on and raises the empty ones, so these figures depend on its size.", "The shares of the highest filled and the lowest empty state are means over any states that are degenerate with them. Those within 0.3 eV can differ, since a flatter band nearby can outweigh that state.", "The rest of the states lies in shells that aren't named, such as most elements' outer s, or in no orbital, as between the atoms. Most metals' empty p shells aren't projected on, so their neighbours' counts and shares take in part of that weight.", "The remaining notes are on the crystal's structure and ground state.", "In our tests on oxides, the gap in r²SCAN with a U missed measured ones by 0.5 eV on average, and was about as often too wide as too narrow.", "r²SCAN+U can choose the wrong magnetic order, or give one to a crystal that really has none.", "With a U, an order of the d orbitals can distort a crystal far more than it really does."], "caution": "The crystal's structure or ground state is in some doubt; see the notes after the results.", "structure": {"cell": {"a": 10.239, "b": 5.868, "c": 5.939, "beta": 124.48}, "sites": [["Li", "2a", 0, 0, 0], ["Li", "4e", 0.25, 0.25, 0], ["V", "2b", 0, 0.5, 0], ["V", "2c", 0, 0, 0.5], ["V", "2d", 0, 0.5, 0.5], ["V", "4f", 0.25, 0.25, 0.5], ["O", "4i", 0.2509, 0, 0.7363], ["O", "4i", 0.2525, 0, 0.2667], ["O", "8j", 0.0043, 0.2548, 0.2606]], "relaxed_in": "r²SCAN+U (U = 1 eV on V)", "starting_structure": "a calculated one from the Materials Project"}, "values": {"filled_shells": {"V 3d": {"electrons_per_atom": 3.3, "centre_eV": -2.56, "lower_mark_eV": -6.5, "upper_mark_eV": -0.3}, "O 2p": {"electrons_per_atom": 5.1, "centre_eV": -5.32, "lower_mark_eV": -6.9, "upper_mark_eV": -3.4}}, "shares_within_0.3_eV_of_the_valence_band_top_percent": {"V 3d": 83, "O 2p": 16, "the rest": 1}, "shares_within_0.3_eV_of_the_conduction_band_bottom_percent": {"V 3d": 86, "O 2p": 13, "the rest": 1}, "shares_of_the_highest_filled_state_percent": {"V 3d": 79, "O 2p": 20, "the rest": 1}, "shares_of_the_lowest_empty_state_percent": {"V 3d": 87, "O 2p": 11, "the rest": 2}, "other_spins_edge_below_the_valence_band_top_eV": 0.01, "other_spins_edge_above_the_conduction_band_bottom_eV": 0.09, "top_and_bottom_have_opposite_spins": true}, "ground_state": {"method": "r²SCAN+U", "program": "our DFT code", "energy_above_hull_meV_per_atom": 6, "magnetic_order": "ferrimagnetic", "kind_of_order_is_decided_in_this_method": false}, "notes_on_the_results": {"notes": ["The remaining notes are on the crystal's structure and ground state.", "The crystal's structure is within 0.1 Å of space group R-3m.", "The crystal's relaxation began in space group R-3m with 16 atoms in the primitive cell, and didn't keep that symmetry.", "The magnetic order is undecided, since the lowest states are too close to rank with confidence.", "The electrons with a U may settle in several states, and this is the lowest that a search found in this cell."]}, "run_times": {"this_property": ["Our DFT code, r²SCAN+U single point with density of states (16 atoms, 294 k-points, 2,028-point k-mesh for the density of states, spin-polarised): 67 s on 16 vCPUs (AMD EPYC)."]}}